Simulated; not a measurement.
{"formula": "Ta2Au", "space_group": "I4/mmm", "property": "optical response and colour of a metal", "method": {"name": "r²SCAN", "program": "dft", "known_error": "In our tests on 21 metals, its reflectance near 633 nm missed the measured one by 4 percentage points in the median, but by 19 to 28 in copper, TiN and AuAl₂, and in an earlier test by 38 in VN."}, "notes": ["The spectrum is that of independent particles, without local fields or spin–orbit coupling. The free electrons' damping isn't calculated, but taken as 0.1 eV. The transitions between bands are smeared by 0.1 eV, and their lifetimes, which would smooth peaks and dips, are left out.", "A reflectance is a flat surface's at normal incidence, and the colour is that of its mirror reflection in daylight. They and ε are means over polarisations. The film is free-standing and has that mean ε, and the sunlight is AM1.5G. The sphere is far smaller than the wavelength, and a value for a range is a mean over photon energy. The dip is the lowest clear local minimum from 390 to 750 nm, and its place is only rough.", "r²SCAN puts the filled d bands of Au too high, so any transitions from them begin too low, in a true metal by some tenths of an eV.", "The lowest plasmon is taken as the first energy at which ε₁ rises through zero with an ε₂ under 2, or under 5 if that zero is sharp. The strongest peak of energy loss can lie far higher. Over 8 eV ε₁ often grazes zero, so the plasmon can be many eV wide, and another zero could have counted. Its energy hasn't been tested against measurement."], "values": {"unscreened_plasma_energy_of_free_electrons_eV": 6.09, "least_unscreened_plasma_energy_over_polarisations_eV": 5.25, "polarisation_of_plasmon_and_onset": "across c", "lowest_plasmon_eV": 15.85, "interband_onset_eV": null, "reflectance_percent": {"450 nm": 59, "550 nm": 55, "633 nm": 57, "650 nm": 58}, "permittivity_at_633_nm": {"ε1": -1.4, "ε2": 22}, "dip_in_reflectance": {"wavelength_nm": 550, "reflectance_percent": 55}, "interband_ε2": {"0.5 eV": 32, "0.75 eV": 25, "1 eV": 29, "1.25 eV": 27, "1.5 eV": 31, "2 eV": 22, "3 eV": 15, "5 eV": 12}, "plasmonic_quality_−ε1/ε2_at_633_nm": 0.06, "colour_CIELAB": {"L*": 79, "a*": 2, "b*": -2, "C*": 3}, "sunlight_absorbed_by_an_opaque_piece_percent": 39, "daylight_through_a_10_nm_film_percent": 20, "width_of_hyperbolic_range_eV": 0.0, "absorption_of_a_small_sphere_in_water_um2_per_um3": {"400 to 700 nm": 13, "700 to 1350 nm": 4.4}, "mean_interband_ε2_from_800_to_2500_nm": 28}, "structure": {"cell": {"a": 2.818, "c": 13.269}, "sites": [["Ta", "4e", 0, 0, 0.3348], ["Au", "2a", 0, 0, 0]], "relaxed_in": "r²SCAN", "starting_structure": "a calculated one from the Alexandria database"}, "ground_state": {"method": "r²SCAN", "program": "dft", "energy_above_hull_meV_per_atom": 42, "magnetic_order": "none"}, "notes_on_the_results": {"notes": ["The free electrons' plasma energy is 6.09 eV (6.5 across c and 5.3 along c). The plasmon is given for light polarised across c, where the crystal conducts best. That polarisation's ε₁ first rises through zero at 2.10 eV, but with an ε₂ of 21 that is too damped to count as a plasmon. The lowest zero that is sharp, or has little loss, is the plasmon at 15.85 eV.", "Up to 8 eV, the mean ε₂ of the transitions between bands has a local peak of 33 at 1.6 eV. For light polarised across c, the ε₂ of the transitions between bands is already over 1 at 0.3 eV, the lowest energy that is looked at, so no onset is given. A clear window, in which it stays under 1 just above the plasmon, is looked for only where the plasmon lies under 5 eV.", "At 633 nm, by axis, ε is −2.2 + 21i across c and 0.14 + 24i along c.", "The absorption of a small sphere of it in water has no strong, clear peak between 0.5 and 5 eV, but rises to 38 μm² per μm³ by 5 eV. The sphere's plasmon needs ε₁ near −3.5 and a small ε₂.", "From 4.34 eV to 5.77 eV, ε₁ is negative for one polarisation and positive for another, and that is the widest of several such stretches. But to count as hyperbolic it has to be larger in size than ε₂ in both, and no such range is 0.05 eV wide. Within that stretch it comes nearest at 5.38 eV, where ε is −5.6 + 13i across c and 4.1 + 9.7i along c.", "The remaining notes are on the crystal's structure and ground state.", "Another structure of this formula, one from OQMD in space group Fmmm, lies 10 meV per atom below the crystal."]}, "run_times": {"this_property": ["r²SCAN single point with independent-particle optics (3 atoms, 1,125 k-points, 51 bands, k·p interpolation between the k-points): 16 s on 4 vCPUs (AMD EPYC)."]}}